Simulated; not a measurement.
{"formula": "K6PtAs2", "space_group": "R-3m", "property": "plasma frequency and Fermi velocity", "method": {"name": "r²SCAN+rVV10", "program": "The DFT code and BoltzTraP2 26.3.1", "known_error": "In our tests on 28 metals, its plasma frequencies missed the measured ones by 13% in the median and were mostly too high, most of all in the magnets Fe and FeSn, at 1.7 and 2.6 times the measured."}, "notes": ["BoltzTraP2 interpolated the bands from 213 irreducible k-points. The sums over the Fermi surface are at 300 K, without spin–orbit coupling. The plasma frequency is Drude's, unscreened. All electrons are taken to have one mean free path λ, which isn't calculated. Correlations that make electrons heavier are left out."], "caution": "Some of these results are doubtful; see the notes after them.", "values": {"plasma_frequency_eV": 0.25, "rms_fermi_velocity_1e5_m_per_s": 1.84, "resistivity_times_mean_free_path_1e-16_ohm_m2": null, "lowest_plasma_frequency_eV": 0.21, "highest_plasma_frequency_eV": 0.32, "resistivity_times_mean_free_path_along_best_axis_1e-16_ohm_m2": null, "resistivity_times_mean_free_path_along_worst_axis_1e-16_ohm_m2": null}, "structure": {"cell": {"a": 5.64, "c": 30.318}, "sites": [["K", "6c", 0, 0, 0.1902], ["K", "6c", 0, 0, 0.3006], ["K", "6c", 0, 0, 0.411], ["Pt", "3a", 0, 0, 0], ["As", "6c", 0, 0, 0.0828]], "relaxed_in": "r²SCAN+rVV10", "starting_structure": "a calculated one from the Alexandria database"}, "ground_state": {"method": "r²SCAN+rVV10", "program": "dft", "energy_above_hull_meV_per_atom": 23, "magnetic_order": "none"}, "notes_on_the_results": {"notes": ["The plasma frequency is 0.21 eV in the ab plane and 0.32 along c, with a root mean square of 0.25. On their own k-mesh, these sums have 0.022 states per eV and atom at the Fermi level.", "The resistivity times λ is 2400 × 10⁻¹⁶ Ω m² in the ab plane and 1400 along c, with a harmonic mean of 1900. A product of over 999 isn't given as a value, since it is only rough, and the k-mesh's noise can make it far too low.", "In this method it has few carriers, whose number rests on a slight overlap of the bands, so these figures are only rough.", "The remaining notes are on the crystal's structure and ground state.", "The ground state's bands, in r²SCAN+rVV10, touch or overlap only slightly, and that functional can close a real gap."]}, "run_times": {"this_property": ["r²SCAN+rVV10 single point with band energies, 5 runs (9 atoms, 196 k-points): from 10 s (bands at 35 k-points) to 51 s (bands at 320 k-points) on 16 vCPUs, summing to 1.9 min.", "BoltzTraP2, band interpolation and Boltzmann transport, 3 runs (9 atoms, 3 bands): from 3 s (213 irreducible k-points) to 4 s (98 irreducible k-points) on 4 vCPUs (AMD EPYC), summing to 11 s.", "Together these used 31 vCPU-minutes."]}}